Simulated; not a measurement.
{"fragment": "BHF", "formula": "BHF", "face": "Mo(110)", "about": "Part of a network of reactions for the thermal atomic layer deposition of Mo on itself. The slab was cut from the crystal at rev-vdW-DF2's lattice (a = 3.149 Å), and is 6.7 Å thick, with its lowest 50% of atoms held. In rev-vdW-DF2's tests of this slab with Cl, CO and an adatom, a finer k-mesh than the energies' moved an energy of adsorption by up to 0.03 eV (1.5%), a wider cell (where the site was the same) by 0.02 eV (0.8%), and more held layers by 0.02 eV (0.9%), where the percentages are of those energies' mean size. ", "method": "Plane-wave PAW DFT. rev-vdW-DF2 made the structures and vibrations, from starts that learned potentials proposed, and r²SCAN+rVV10, optB88-vdW and RPBE are single points on those structures. optB88-vdW is close kin to rev-vdW-DF2, so their agreement shows little, and RPBE has no dispersion, so it binds large fragments too weakly. A star marks what is adsorbed. Each fragment is alone in its cell on a clean face, where a film that grows is crowded and rough. Energies are electronic, with no zero-point energy unless they say so. The slab is Mo64, with its lowest 32 atoms held, in a cell of 1.12 nm² by 22.5 Å, with a dipole correction. Its k-mesh is 2×2 shifted for structures and 3×3 for energies, which are extrapolated from a Gaussian smearing of 0.2 eV. Each energy had a search for lower electronic states. rev-vdW-DF2's also tested for a magnet, and the other methods have spin only where it found one. Free molecules and solids were relaxed in rev-vdW-DF2 too, in cells and meshes of their own, and each method has one cutoff for them and the slab. Atoms count as bonded within 1.22 times the sum of their covalent radii plus 0.1 Å, and hollows of different stacking aren't told apart. Wavenumbers are with the slab held still, so by the reduced mass the stretch of a bond to one of its atoms is too low, by up to about half where that atom is much the lighter.", "search": "The learned potential PET-MAD relaxed 40 starts, which were made by docking it at random sites. It then tried 16 changes to the lowest. Another learned potential relaxed 96 more starts. DFT relaxed 5 of the proposed structures.", "known_errors": ["Against 9 binding energies of H, O and small molecules on Ru, Rh and Ir, derived from measurements, the mean absolute error was 0.33 eV (29% of the mean size) in rev-vdW-DF2, 0.49 (43%) in r²SCAN+rVV10, 0.33 (29%) in optB88-vdW and 0.29 (25%) in RPBE. In rev-vdW-DF2, all of them were too strong. RPBE's error is mostly that of NH₃ and two alkanes, which it binds too weakly or not at all. In rev-vdW-DF2, 7 differences between them of over 0.2 eV (0.61 on average) were 25% off, and 100% had the right sign. So rev-vdW-DF2 missed our pass mark (0.2 eV and 25%, with differences under 50% off and 85% right in sign). Trends between faces are barely tested. No measured case had a halogen, a precursor or a large ligand, or was on Mo or a compound.", "A random 75 early fragments were searched again, about three times as hard and from another seed. In rev-vdW-DF2 that found a state over 0.1 eV lower (3% of a mean formation energy) in 6 of them, by at most 0.8 eV. The larger ones among them had had about 50 to 65 starts on PET-MAD, where later ones have 112."], "formation_energy_eV": {"reaction": "BH3(g) + HF(g) → BHF* + 1.5 H2(g)", "rev-vdW-DF2": -3.08, "r²SCAN+rVV10": -3.26, "optB88-vdW": -2.99, "RPBE": -2.59, "range": "0.67 eV, 22% of their mean size (0.27 eV without RPBE)", "signs": "agree"}, "in_rev-vdW-DF2": {"bonded": "B to 4 Mo; H to 1 Mo", "bonds_to_the_slab_Å": {"B1–Mo(s)": [2.18, 2.36, 2.76, 2.77], "H2–Mo(s)": [1.83]}, "own_bonds_Å": {"B1–H2": 1.35, "B1–F3": 1.35}, "bader_charge_e": -0.62, "bader_charges_e": {"B1": 0.68, "H2": -0.46, "F3": -0.84}, "work_function_eV": {"clean": 4.84, "with_it": 5.02}, "d_band_centre_of_the_bonded_atoms_when_clean_eV": -0.21, "largest_move_of_a_slab_atom_Å": 0.05, "wavenumbers_cm-1": "47 129 263 275 316 400 1176 1501 1672", "poses_and_their_eV_above_it_on_the_structures_mesh": [["B to 4 Mo; H to 1 Mo", 0.0], ["B to 4 Mo; H to 1 Mo", 0.06], ["B to 3 Mo; H to 1 Mo", 0.22]], "structure_Å": "B1 0.00 0.00 1.66; H2 -0.75 -1.10 1.87; F3 0.32 0.46 2.89; Mo(s) -0.83 -1.20 0.05; Mo(s) -1.73 1.39 0.03; Mo(s) 1.90 -1.18 0.03; Mo(s) 0.99 1.39 0.03"}, "run_times": ["a search for a fragment's poses with the learned potential PET-MAD (67 atoms): 118 s on 16 vCPUs (AMD EPYC).", "relaxations with a learned potential, and not DFT (67 atoms): 4 s on one shared H100.", "rev-vdW-DF2 relaxation of a slab, 6 runs (64 to 67 atoms): 29 to 672 s each on 16 vCPUs (AMD EPYC, Intel Xeon).", "rev-vdW-DF2 single point on a slab, with a search for lower electronic states, 3 runs (64 to 67 atoms): 19 to 242 s each on 16 vCPUs (AMD EPYC).", "r²SCAN+rVV10 single point on a slab, with a search for lower electronic states, 2 runs (64 to 67 atoms): 123 to 127 s each on 16 vCPUs (AMD EPYC).", "optB88-vdW single point on a slab, with a search for lower electronic states, 2 runs (64 to 67 atoms): 37 to 41 s each on 16 vCPUs (AMD EPYC).", "RPBE single point on a slab, with a search for lower electronic states, 2 runs (64 to 67 atoms): 32 to 38 s each on 16 vCPUs (AMD EPYC).", "rev-vdW-DF2 force constants of an adsorbate by finite differences in the DFT code (67 atoms): 265 s on 16 vCPUs (AMD EPYC)."]}